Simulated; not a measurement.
{"film": "amorphous In–Ga oxide (In:Ga = 1:5)", "defect": "one added O", "series": "Added O atoms in amorphous In–Ga oxide (In:Ga = 1:5), from site to site", "method": "Plane-wave PAW DFT in our DFT code, at the one k-point (¼, ¼, ¼) and at the film's own fixed lattice. r²SCAN found the structures, with the middle of a smooth cutoff at 330 eV in the searches and then at 540 eV. HSE06, DD-PBE0 and HISS are single points at those structures, at 510 eV. DD-PBE0 has 1/ε∞ = 0.298 of exact exchange, by the film's calculated ε∞, and HISS is a double range-separated hybrid. An even number of electrons was relaxed without spin, and then tested for a lower magnetic state in r²SCAN, but in the hybrids only at a peroxide's saddles with a narrow gap. \"HSE06, relaxed\" is no single point, but has each structure converged again in HSE06. At each charge DFT relaxed starting structures about the site. Where a first round of those gave a form of the wanted sort, with an even number of electrons, a learned potential proposed more. The lowest form of that sort was taken, which needn't be the lowest in the cell. Where hops were searched, it then settled, step by step, into any lower minimum that it reaches with its charge kept, either over less than 0.2 eV or, if that minimum is no hop away, by a way no higher than its lowest hop. The film wasn't annealed about it. At −2 the added O is an oxide ion like the rest, and is taken to be the one that is left over when all O are matched to the perfect film's sites by the least movement. At 0 two O are bonded, as a peroxide. The first starts lay within about 3.5 Å of the chosen O, and were followed wherever they relaxed to. The charge −1, which has one hole within 4.2 Å of the added O, was searched from their forms. A single hole counts as trapped if two atoms have at least 0.45 of its spin in r²SCAN, by Hirshfeld's moments. r²SCAN tends to spread a hole, and to distort the film too little about it. It may find none where a hybrid would, and the hybrids' single points may bind one too weakly. That, or a missed form, would make the correlation energy U too low. So a hole was also relaxed in HSE06 directly, with the metals pushed back from one O near the defect, and the spin set there. It began from r²SCAN's lowest minimum, or from the form with no hole, and r²SCAN's starts may include its result. In \"HSE06, relaxed\", levels and comparisons between sites take the lower of the two forms, unless that hole went over 4.2 Å away. Where it's over 0.1 eV the lower, those comparisons leave out the other methods' values that involve this charge, as a film's means always do. They leave out those values in every method where HSE06's hole didn't stay at the defect, and r²SCAN's lies over 0.2 eV above one that spread or went elsewhere. A formation energy has the Fermi level at the same method's conduction edge, counts O from ½O₂ at rest, and has Kumagai and Oba's correction for a charge's images. A level (q/q′) is the Fermi level at which those charges' lowest forms tie. Unless they say otherwise, levels are counted from the same method's conduction edge in the perfect cell, with its atoms at rest, so a positive one is in the band. The valence edge is that cell's highest filled level, and a level under it means that the holes would rather be in the band. Two charges' forms may lie at different places, and what is calculated from both then includes the energy of that move. The edges are from a 2×2×2 mesh through Γ. Electrons that spread over more than a quarter of the atoms are the band's, and give no value. Atoms' charges and spins, lengths and harmonic wavenumbers are r²SCAN's, the last with all but the defect's own atoms held. A free energy adds the ideal gases, those atoms' modes and an O₂'s spin states, less the chosen O's three modes for each O of the film that those atoms include or replace, and no other change in the film's vibrations or edges. To see whether the glass itself had relaxed, each of r²SCAN's forms was undone and relaxed, which can miss a gain. A form one hop away wasn't, and may include one. It's the end of a hop that was recorded, and others may end lower. In, Ga and Zn count as bonded to O, F or N within 2.65, 2.35 and 2.5 Å, and to Cl within 0.35 more. Two anions are bonded within 2.1 Å, or 2.3 with Cl. A metal's count of O leaves out an added O₂. Its bond to O is broken or made if it passes that length by 0.15 Å on both sides. Coordinates are in Å from the middle of the defect's anions, or from the O that has most of a lone hole, as are a form's distances to the chosen site and to other forms. The film's change leaves out any atom that is added or taken out, with its bonds.", "film's_making": "The film is modelled by 8 cubic, periodic and stoichiometric cells of 180 atoms, with no surface and no hydrogen of their own. A learned potential cooled each from a melt, at 10 K/ps from 1,900 to 700 K, at no pressure. r²SCAN relaxed the cells to zero pressure, though a cube keeps a shear stress of about 1 GPa, and aged them: it put a vacancy (neutral, and +2) or a proton at each O, or a hydride beside each metal atom, relaxed, undid that and relaxed again, and kept any form that was over 0.04 eV lower with no O–O or metal–metal bond. A wider search can still find lower ones. A sputtered or ALD film isn't made so, and its structure may differ.", "known_errors": "At 30 sites of ten such defects in three compositions, r²SCAN's search was repeated with up to twice the starts and other random shakes. Of their 55 forms, 51 kept their energy within 0.05 eV. The other four differed by 0.3 to 0.5 eV (20 to 35% of r²SCAN's mean gap), two each way, so a search can miss a lower form. In cells four times as large, relaxed again in r²SCAN at the lower cutoff and with no new search, 55 formation energies moved by 0.13 eV, and 39 levels by 0.12 (root mean squares; both about 9% of that gap). Those of charged added O, of two holes and of two trapped electrons moved by up to 0.5. At the same structures, 16 r²SCAN levels differed in VASP by 0.04 eV, and 47 formation energies by 0.08 (root mean squares; 3 and 6% of that gap). From each method's conduction edge, 27 two-electron levels of added O, and of N, F or Cl in an O's place, lay on average 0.60 eV higher in r²SCAN than in the RPA with G₀W₀'s edge, and 0.42 higher in HSE06 (20 and 14% of G₀W₀'s gap). DD-PBE0's and HISS's differed from the RPA's by 2 and 4% of it (root mean squares).", "lab_check": "No energy or level of this defect in an amorphous film was compared with a measurement, so those and their trends with composition are unchecked. We found no sound measured energy of a peroxide of In, Ga or Zn. In crystals, the enthalpies of making Li₂O₂, SrO₂ and BaO₂ from their metals' oxides and O₂ were compared with measured ones, at 298 K and with r²SCAN's harmonic modes. HSE06's were too high by 0.29 eV for each added O (a root mean square; 49% of their size), which misses our bar of 0.2 eV, DD-PBE0's by 49%, HISS's by 41% and r²SCAN's by 27%. HSE06's changes between metals were off by 17% of the measured changes, within our bar of 50%. HSE06's gap of amorphous InGaZnO₄ is 21% under measured ones, and DD-PBE0's and HISS's are 8 to 9% over.", "cell": {"atoms": "In12 Ga60 O108", "side_Å": 12.94, "film's_density_g/cm³": 5.5}, "site": "cell 7, site 94, an O that was chosen at random, apart from its cell's others", "cell's_gap_eV": {"r²SCAN": 2.04, "HSE06": 3.14, "DD-PBE0": 4.32, "HISS": 4.13, "HSE06, relaxed": 3.17}, "calculated_static_permittivity_in_the_correction": 11.8, "charges": [{"charge": "0", "starting_structures": "48", "it_is": "a peroxide ion", "bonds": ["O–O at 1.452 Å"], "its_anions": [{"atom": "O", "its_metals_(and_how_many_O_each_has)": "Ga at 1.95 Å (5 O), Ga at 1.98 Å (6 O)", "Bader_charge_e": -0.71}, {"atom": "O", "its_metals_(and_how_many_O_each_has)": "Ga at 1.92 Å (5 O), In at 2.58 Å (6 O)", "Bader_charge_e": -0.69}], "from_the_chosen_site_Å": 0.47, "film's_change": {"furthest_move": "Ga by 0.69 Å", "move_over_0.5_Å": "1 Ga and 1 O", "bonds_broken": "1 Ga–O", "bonds_made": "1 Ga–O"}, "atoms_within_3.5_Å_xyz": "O 0.08 0.10 0.71; O -0.08 -0.10 -0.71; Ga -1.29 -1.57 -0.96; Ga -0.72 1.84 1.22; Ga 1.89 0.53 1.27; O 2.56 0.72 -0.53; O 0.01 -2.76 -0.36; O 0.18 2.79 -0.18; O -2.37 1.67 0.12; In 2.02 -0.77 -2.06; O -0.61 -1.08 -2.73; O 0.95 1.81 2.30; O -1.87 0.87 2.53; Ga -0.60 0.73 -3.13; O -2.19 -2.22 1.25; O 2.68 -2.07 -0.55; O -3.13 -1.14 -0.90; O 2.28 -0.91 2.43", "its_own_atoms'_wavenumbers_cm⁻¹": [950, 534, 492, 433, 282, 271], "highest_filled_Kohn–Sham_level,_where_it's_over_the_valence_edge_and_lies_at_the_defect,_from_the_conduction_edge_eV": {"r²SCAN": -1.83, "HSE06": -2.98, "HSE06, relaxed": -2.91}, "formation_energy_eV": {"r²SCAN": 1.07, "HSE06": 1.21, "DD-PBE0": 1.18, "HISS": 1.11, "HSE06, relaxed": 1.21}, "to_add_for_a_free_energy_eV": {"against": "0.2 bar of O₂"}}, {"charge": "−1", "starting_structures": "8", "its_anions": [{"atom": "O", "its_metals_(and_how_many_O_each_has)": "Ga at 2.14 Å (5 O), In at 2.20 Å (6 O), In at 2.22 Å (5 O)", "Bader_charge_e": -0.87, "spin": 0.7}], "atoms_with_at_least_0.1_of_the_hole's_spin": [{"atom": "O", "its_metals_(and_how_many_O_each_has)": "Ga at 2.14 Å (5 O), In at 2.20 Å (6 O), In at 2.22 Å (5 O)", "Bader_charge_e": -0.87, "spin": 0.7, "is_the_defect's_own_atom": true}, {"atom": "O", "its_metals_(and_how_many_O_each_has)": "Ga at 1.87 Å (5 O), In at 2.09 Å (6 O), Ga at 2.09 Å (5 O), In at 2.18 Å (5 O)", "Bader_charge_e": -1.21, "spin": 0.2, "from_the_first_Å": 2.33, "is_the_defect's_own_atom": false}], "from_the_chosen_site_Å": 5.44, "film's_change": {"furthest_move": "O by 0.51 Å", "move_over_0.5_Å": "1 O", "bonds_made": "1 Ga–O"}, "atoms_within_3.5_Å_xyz": "O 0.00 0.00 0.00; Ga 1.85 1.04 -0.24; In 0.71 -1.36 -1.58; In -2.04 0.67 -0.54; O -0.81 -0.06 -2.18; O 2.41 -0.12 1.10; O 0.94 2.56 0.14; O 1.76 0.62 -2.03; O -2.37 0.81 1.47; O -0.53 -2.89 -0.82; O -0.38 -0.99 2.89; O 2.47 -2.09 -0.74; Ga -2.20 -0.74 2.48", "formation_energy_eV": {"r²SCAN": -0.29, "HSE06": -0.16, "DD-PBE0": -0.7, "HISS": -0.7, "HSE06, relaxed": -0.2}, "of_which_the_images'_correction_in_r²SCAN_eV": 0.11, "the_hole_as_it_relaxed_in_HSE06_directly,_with_that_method's_lengths_and_spins": {"its_anions": [{"atom": "O", "its_metals_(and_how_many_O_each_has)": "Ga at 2.18 Å (5 O), In at 2.20 Å (6 O), In at 2.24 Å (5 O)", "spin": 0.77}], "atoms_with_at_least_0.1_of_the_hole's_spin": [{"atom": "O", "its_metals_(and_how_many_O_each_has)": "Ga at 2.18 Å (5 O), In at 2.20 Å (6 O), In at 2.24 Å (5 O)", "spin": 0.77, "is_the_defect's_own_atom": true}, {"atom": "O", "its_metals_(and_how_many_O_each_has)": "Ga at 1.87 Å (5 O), In at 2.08 Å (6 O), Ga at 2.10 Å (5 O), In at 2.16 Å (5 O)", "spin": 0.16, "from_the_first_Å": 2.31, "is_the_defect's_own_atom": false}], "from_the_chosen_site_Å": 5.46, "from_the_other_charges'_forms_Å": {"0": 5.8, "−2": 0.1}, "film's_change": {"furthest_move": "O by 0.48 Å", "bonds_made": "1 Ga–O"}, "formation_energy_eV": {"HSE06, relaxed": -0.2}}}, {"charge": "−2", "starting_structures": "39", "it_is": "an oxide ion", "its_anions": [{"atom": "O", "its_metals_(and_how_many_O_each_has)": "Ga at 1.87 Å (4 O), In at 2.12 Å (5 O), In at 2.18 Å (6 O)", "Bader_charge_e": -1.29}], "from_the_chosen_site_Å": 5.55, "film's_change": {"furthest_move": "Ga by 0.72 Å", "move_over_0.5_Å": "1 Ga and 1 O", "bonds_broken": "1 Ga–O", "bonds_made": "1 Ga–O"}, "atoms_within_3.5_Å_xyz": "O 0.00 0.00 0.00; Ga 1.58 0.96 -0.29; In -1.88 0.71 -0.68; In 0.66 -1.26 -1.65; O -0.80 -0.05 -2.46; O 2.58 -0.01 0.93; O 1.75 0.72 -2.12; O -2.37 0.87 1.33; O 1.10 2.66 0.08; O -0.34 -0.93 2.83; O -0.51 -2.87 -0.96; Ga -2.14 -0.66 2.34; O 2.45 -2.01 -0.83", "its_own_atoms'_wavenumbers_cm⁻¹": [588, 434, 382], "highest_filled_Kohn–Sham_level,_where_it's_over_the_valence_edge_and_lies_at_the_defect,_from_the_conduction_edge_eV": {"r²SCAN": -1.5, "HSE06": -2.6, "DD-PBE0": -3.78, "HISS": -3.58, "HSE06, relaxed": -2.65}, "formation_energy_eV": {"r²SCAN": -1.67, "HSE06": -1.91, "DD-PBE0": -2.94, "HISS": -2.9, "HSE06, relaxed": -1.98}, "of_which_the_images'_correction_in_r²SCAN_eV": 0.48, "to_add_for_a_free_energy_eV": {"against": "0.2 bar of O₂"}}], "between_the_charges'_forms_in_r²SCAN_Å": {"0 and −1": 5.8, "0 and −2": 5.9, "−1 and −2": 0.1}, "levels_from_the_conduction_edge_eV": {"(0/−2)": {"r²SCAN": -1.37, "HSE06": -1.56, "DD-PBE0": -2.06, "HISS": -2.0, "HSE06, relaxed": -1.6}, "(0/−1)": {"r²SCAN": -1.36, "HSE06": -1.38, "DD-PBE0": -1.88, "HISS": -1.81, "HSE06, relaxed": -1.4}, "(−1/−2)": {"r²SCAN": -1.38, "HSE06": -1.74, "DD-PBE0": -2.24, "HISS": -2.2, "HSE06, relaxed": -1.79}}, "those_levels_over_the_valence_edge_eV": {"(0/−2)": {"r²SCAN": 0.67, "HSE06": 1.58, "DD-PBE0": 2.26, "HISS": 2.12, "HSE06, relaxed": 1.57}, "(0/−1)": {"r²SCAN": 0.68, "HSE06": 1.76, "DD-PBE0": 2.44, "HISS": 2.32, "HSE06, relaxed": 1.76}, "(−1/−2)": {"r²SCAN": 0.66, "HSE06": 1.4, "DD-PBE0": 2.08, "HISS": 1.93, "HSE06, relaxed": 1.38}}, "correlation_energy_U,_the_second_electron's_level_less_the_first's_eV": {"r²SCAN": -0.02, "HSE06": -0.36, "DD-PBE0": -0.36, "HISS": -0.39, "HSE06, relaxed": -0.38}, "stablest_of_these_charges_at_the_conduction_edge,_before_any_hop": {"r²SCAN": "−2", "HSE06": "−2", "DD-PBE0": "−2", "HISS": "−2", "HSE06, relaxed": "−2"}, "those_methods_agree_on_it": true, "note_on_the_runs": "A run of rough relaxations has up to four, with the time of all and the steps of the longest.", "run_times": ["rough r²SCAN relaxations of a search, in our DFT code, 35 runs (180 to 181 atoms): 136 to 1,637 s each on 4 vCPUs (AMD EPYC, Intel Xeon).", "relaxations with a learned potential, and not DFT, 2 runs (181 atoms): 7 to 8 s each on one shared H100.", "r²SCAN relaxation and single point, in our DFT code, 3 runs (181 atoms): 206 to 559 s each on 8 vCPUs (AMD EPYC, Intel Xeon).", "single points in HSE06, DD-PBE0, HISS, with the search for lower states, in our DFT code, 3 runs (181 atoms): 41 to 103 s each on one H100.", "HSE06 relaxation and single point, in our DFT code, 4 runs (181 atoms): 22 to 52 s each on one H100.", "r²SCAN force constants by finite differences, in our DFT code, 3 runs (180 to 181 atoms): 232 to 554 s each on 8 vCPUs (AMD EPYC, Intel Xeon).", "the molecule O₂ in each method, in our DFT code (2 atoms): 52 s on one H200.", "rough r²SCAN relaxations of a search, in our DFT code (180 atoms): 9 s on one H200.", "r²SCAN relaxation and single point, in our DFT code (180 atoms): 15 s on one H200.", "single points in HSE06, DD-PBE0, HISS, with the search for lower states, in our DFT code (180 atoms): 36 s on one H200.", "HSE06 relaxation and single point, in our DFT code (180 atoms): 20 s on one H200.", "single points in r²SCAN, HSE06, DD-PBE0, HISS, with the search for lower states, in our DFT code (180 atoms): 120 s on one H200.", "single points in HSE06, with the search for lower states, in our DFT code (180 atoms): 35 s on one H200."]}